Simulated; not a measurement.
{"formula": "K2NaSnAs2", "space_group": "Ibam", "property": "optical response and colour of a metal", "method": {"name": "r²SCAN+rVV10", "program": "dft", "known_error": "In our tests on 21 metals, its reflectance near 633 nm missed the measured one by 4 percentage points in the median, but by 19 to 28 in copper, TiN and AuAl₂, and in an earlier test by 38 in VN."}, "notes": ["The spectrum is that of independent particles, without local fields or spin–orbit coupling. The free electrons' damping isn't calculated, but taken as 0.1 eV. The transitions between bands are smeared by 0.1 eV, and their lifetimes, which would smooth peaks and dips, are left out.", "A reflectance is a flat surface's at normal incidence, and the colour is that of its mirror reflection in daylight. They and ε are means over polarisations. The film is free-standing and has that mean ε, and the sunlight is AM1.5G. The sphere is far smaller than the wavelength, and a value for a range is a mean over photon energy. The dip is the lowest clear local minimum from 390 to 750 nm, and its place is only rough.", "The lowest plasmon is taken as the first energy at which ε₁ rises through zero with an ε₂ under 2, or under 5 if that zero is sharp. The strongest peak of energy loss can lie far higher."], "values": {"unscreened_plasma_energy_of_free_electrons_eV": 2.12, "least_unscreened_plasma_energy_over_polarisations_eV": 0.88, "polarisation_of_plasmon_and_onset": "along c", "lowest_plasmon_eV": 0.87, "interband_onset_eV": 0.98, "width_of_clear_window_above_plasmon_eV": 0.11, "reflectance_percent": {"450 nm": 30, "550 nm": 25, "633 nm": 37, "650 nm": 37}, "permittivity_at_633_nm": {"ε1": 6.5, "ε2": 10}, "dip_in_reflectance": {"wavelength_nm": 540, "reflectance_percent": 25}, "interband_ε2": {"0.5 eV": 2.2, "0.75 eV": 0.65, "1 eV": 0.6, "1.25 eV": 3.1, "1.5 eV": 6.7, "2 eV": 9.9, "3 eV": 5.4, "5 eV": 8.1}, "colour_CIELAB": {"L*": 61, "a*": 11, "b*": 1, "C*": 11}, "sunlight_absorbed_by_an_opaque_piece_percent": 68, "daylight_through_a_10_nm_film_percent": 52, "width_of_hyperbolic_range_eV": 0.29, "absorption_of_a_small_sphere_in_water_um2_per_um3": {"400 to 700 nm": 12, "700 to 1350 nm": 3.4}, "mean_interband_ε2_from_800_to_2500_nm": 2.4}, "structure": {"cell": {"a": 6.771, "b": 15.311, "c": 6.883}, "sites": [["K", "8j", 0.2389, 0.1759, 0], ["Na", "4a", 0, 0, 0.25], ["Sn", "4b", 0.5, 0, 0.25], ["As", "8j", 0.2282, 0.3962, 0]], "relaxed_in": "r²SCAN+rVV10", "starting_structure": "a calculated one from the Alexandria database"}, "ground_state": {"method": "r²SCAN+rVV10", "program": "dft", "energy_above_hull_meV_per_atom": 83, "magnetic_order": "none"}, "notes_on_the_results": {"notes": ["The free electrons' plasma energy is 2.12 eV (1.9 along a, 0.9 along b and 3.0 along c). The plasmon is given for light polarised along c, where the crystal conducts best. With the transitions between bands, the lowest plasmon lies at 0.87 eV, where that polarisation's ε₁ rises through zero and ε₂, with the free electrons' part, is 1.6. By axis, the lowest plasmons are: none under 8 eV (a zero at 0.58 eV is too damped) along a, none under 8 eV (a zero at 0.21 eV is too damped) along b and 0.87 eV along c.", "Up to 8 eV, the mean ε₂ of the transitions between bands has local peaks of 10 at 1.9 eV and 11 at 3.4 eV. For light polarised along c, the ε₂ of the transitions between bands first reaches 1 at 0.98 eV. It stays under 1 from the plasmon up to 0.98 eV, which is a clear window of 0.11 eV.", "At 633 nm, depending on the polarisation, it reflects 38% along a, 33% along b and 41% along c, a contrast of 8 points.", "Between 0.5 and 5 eV, a small sphere of it in water absorbs with its most prominent peak at 0.79 eV, where its cross-section for each volume is 14 μm² per μm³ and ε is −3.2 + 2.1i for the polarisation that absorbs most. By 5 eV that cross-section has risen further, to 61. The sphere's plasmon needs ε₁ near −3.5 and a small ε₂.", "From 0.53 eV to 0.82 eV the crystal is hyperbolic: ε₁ is negative for one polarisation and positive for another, and in both larger in size than ε₂. The loss matters least at 0.64 eV, where ε is 1.6 + 2.6i along a, 5.4 + 2.0i along b and −11 + 4.0i along c. Its lower end is set by the positive ε₁, and just beyond it ε is 4.5 + 4.7i along b. Its upper end is set by the negative ε₁, and just beyond it ε is −1.6 + 1.8i along c."]}, "run_times": {"this_property": ["r²SCAN+rVV10 single point with independent-particle optics (12 atoms, 200 k-points, 100-point k-mesh for the optics, 169 bands, k·p interpolation between the k-points): 41 s on 16 vCPUs (Intel Xeon)."]}}